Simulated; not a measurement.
{"formula": "Pu2SnCl8", "space_group": "C2/m", "property": "band gap", "method": {"name": "HSE06, without phonons or spin–orbit coupling", "program": "dft", "known_error": "We have no test on such magnets, and in our tests on four magnetic dioxides of actinides HSE06 missed the measured gap by 0.3 eV on average."}, "notes": ["Whether the gap is direct is judged in the zone of the magnetic cell, which is twice as large as the crystal's primitive cell and folds its bands.", "Spin–orbit coupling, which is left out, splits a partly filled f shell, and may change this gap markedly.", "The remaining notes are on the crystal's structure and ground state.", "A partly filled 5f shell has several states in r²SCAN, and a calculation can end in one that is up to 0.1 eV per atom above the lowest, with another gap and another ranking of the magnetic orders.", "r²SCAN puts the filled 5f levels of plutonium too high and the empty ones too low, so the real gap may be much wider than r²SCAN's, as it was by 1.5 to 2 eV in our tests of three dioxides.", "r²SCAN+rVV10 can choose the wrong magnetic order, or give one to a crystal that really has none."], "caution": "The crystal's structure or ground state is in some doubt; see the notes after the results.", "structure": {"cell": {"a": 20.141, "b": 4.042, "c": 7.148, "beta": 88.33}, "sites": [["Pu", "4i", 0.3391, 0, 0.6652], ["Sn", "2a", 0, 0, 0], ["Cl", "4i", 0.1101, 0, 0.5557], ["Cl", "4i", 0.1421, 0, 0.0523], ["Cl", "4i", 0.2643, 0, 0.3157], ["Cl", "4i", 0.4786, 0, 0.737]], "relaxed_in": "r²SCAN+rVV10", "starting_structure": "a calculated one from the Alexandria database"}, "values": {"band_gap_eV": 3.22, "gap_type": "indirect, but nearly direct", "least_direct_gap_eV": 3.24, "band_gap_with_spin_orbit_eV": null}, "ground_state": {"method": "r²SCAN+rVV10", "program": "dft", "energy_above_hull_meV_per_atom": 62, "band_gap_eV": 0.84, "band_gap_with_spin_orbit_eV": 0.75, "magnetic_order": "antiferromagnetic"}, "notes_on_the_results": {"notes": ["HSE06 with spin–orbit coupling isn't set up here for magnets. The change that the coupling makes in r²SCAN+rVV10 would leave a gap of 3.13 eV, but what it does to this partly filled shell there needn't hold in HSE06.", "The remaining notes are on the crystal's structure and ground state.", "The ground state's moments on plutonium are the spins alone, without the orbital moments that spin–orbit coupling brings. The real moments on plutonium, and their order, may be quite different, or they may vanish."]}, "run_times": {"this_property": ["HSE06 single point with band energies, 2 runs (22 atoms, 18 k-points, bands at 10 k-points, spin-polarised): 18 to 84 min each on 32 vCPUs.", "PBEsol+U single point, 2 runs (22 atoms, 8 k-points, spin-polarised): 32 s to 5.6 min each on 4 vCPUs (Intel Xeon).", "PBEsol+U search for the lowest filling of the orbitals (22 atoms, 8 k-points, spin-polarised, light settings): 21 min on 4 vCPUs (Intel Xeon).", "Together these used 56 vCPU-hours."]}}